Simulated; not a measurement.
{"series": "on α-cristobalite SiO₂(101) with 4.9 single silanols per nm²: first SbL₃ binds at O–H and loses L as HL; and in this step H₂O replaces the grafted group's L with OH, releasing HL, helped by one H₂O from the gas, which passes the proton on", "what_changes": "the ligand L", "about": "These values are gathered from the members' own records, and the series may have further members that aren't given here. A pair of members is compared in the methods that have both. The methods disagree on it if two put it in opposite orders, each by more than any stated margin, and it's otherwise too close to tell if one is within that margin. Signs are counted likewise. A percentage is null where the mean size is within the margin. Agreement between methods doesn't show that they're right.", "quantities": [{"quantity": "the barrier from the lowest earlier minimum on the surface to the saddle, in eV", "methods_and_checks": ["Plane-wave PAW DFT on slabs in the DFT code, with no zero-point terms. A learned potential proposed the structures, r²SCAN+rVV10 converged them, and any other method is a single point on those. This sort of step missed our check against measurements. Against 4 measured apparent activation energies, of silanes with silica's OH and of water with Al–CH₃, with zero-point terms added, r²SCAN+rVV10 was off by 0.27 eV on average (31% of their mean size), and too low in 2. On the same structures the error was 0.26 eV (30%) in HSE06-D3(BJ), 0.28 eV (33%) in rev-vdW-DF2, 0.48 eV (56%) in RPBE. Of 5 differences over 0.3 eV between those cases, r²SCAN+rVV10 had the right sign in 3, and was off by 0.45 eV (55%) on average. One reference was measured in supercritical CO₂, and one is our slope through two measured rates. No barrier of a metal precursor, or on a nitride, was checked. As a rough test of energies, one molecule's ligand exchanges in r²SCAN+rVV10 released this share of a whole cycle's measured heat, which includes the film's condensation: 72% for Al₂O₃. RPBE has no dispersion term, so can put a state that dispersion binds, as it does a large adsorbed molecule, far too high. The methods' agreement is therefore also counted without it. A value “on a cluster” is a hybrid's on the slab, corrected to the named method on a cluster that is cut from it, and so isn't independent of that hybrid's."], "members": [{"member": "Cl", "note": "Its own record lists a doubt. Its saddle is very loose, or another motion's.", "r²SCAN+rVV10": 0.64, "CCSD(T) on a cluster": 0.84, "HSE06-D3(BJ)": 0.71, "rev-vdW-DF2": 0.64, "RPBE": 0.76, "ωB97M-V": 0.73}, {"member": "NMe₂", "r²SCAN+rVV10": 0.43, "CCSD(T) on a cluster": 0.63, "HSE06-D3(BJ)": 0.6, "rev-vdW-DF2": 0.4, "RPBE": 0.67, "ωB97M-V": 0.6}, {"member": "OEt", "r²SCAN+rVV10": 0.77, "CCSD(T) on a cluster": 1.01, "HSE06-D3(BJ)": 0.94, "rev-vdW-DF2": 0.76, "RPBE": 1.03, "ωB97M-V": 0.95}], "agreement": {"margin": 0.03, "all methods but CCSD(T) on a cluster and RPBE": {"on_each_member's_sign": {"agree": 3, "disagree": 0}, "on_each_pair's_order": {"agree": 3, "disagree": 0}}, "all methods": {"on_each_member's_sign": {"agree": 3, "disagree": 0}, "on_each_pair's_order": {"agree": 3, "disagree": 0}}, "HSE06-D3(BJ) against r²SCAN+rVV10": {"on_each_member's_sign": {"agree": 3, "disagree": 0}, "on_each_pair's_order": {"agree": 3, "disagree": 0}, "mean_difference": 0.137, "mean_absolute_difference_as_percent_of_the_mean_size": 22.3, "mean_absolute_difference_in_changes_between_members_as_percent_of_their_mean_size": 29.4}, "rev-vdW-DF2 against r²SCAN+rVV10": {"on_each_member's_sign": {"agree": 3, "disagree": 0}, "on_each_pair's_order": {"agree": 3, "disagree": 0}, "mean_difference": -0.0133, "mean_absolute_difference_as_percent_of_the_mean_size": 2.2, "mean_absolute_difference_in_changes_between_members_as_percent_of_their_mean_size": 8.8}, "ωB97M-V against r²SCAN+rVV10": {"on_each_member's_sign": {"agree": 3, "disagree": 0}, "on_each_pair's_order": {"agree": 3, "disagree": 0}, "mean_difference": 0.147, "mean_absolute_difference_as_percent_of_the_mean_size": 23.9, "mean_absolute_difference_in_changes_between_members_as_percent_of_their_mean_size": 26.5}, "CCSD(T) on a cluster against r²SCAN+rVV10": {"on_each_member's_sign": {"agree": 3, "disagree": 0}, "on_each_pair's_order": {"agree": 3, "disagree": 0}, "mean_difference": 0.213, "mean_absolute_difference_as_percent_of_the_mean_size": 34.8, "mean_absolute_difference_in_changes_between_members_as_percent_of_their_mean_size": 11.8}, "RPBE against r²SCAN+rVV10": {"on_each_member's_sign": {"agree": 3, "disagree": 0}, "on_each_pair's_order": {"agree": 3, "disagree": 0}, "mean_difference": 0.207, "mean_absolute_difference_as_percent_of_the_mean_size": 33.7, "mean_absolute_difference_in_changes_between_members_as_percent_of_their_mean_size": 41.2}}}, {"quantity": "the largest rise on the whole way from the reactants to the products, any desorption included, in eV", "methods_and_checks": ["Plane-wave PAW DFT on slabs in the DFT code, with no zero-point terms. A learned potential proposed the structures, r²SCAN+rVV10 converged them, and any other method is a single point on those. This sort of step missed our check against measurements. Against 4 measured apparent activation energies, of silanes with silica's OH and of water with Al–CH₃, with zero-point terms added, r²SCAN+rVV10 was off by 0.27 eV on average (31% of their mean size), and too low in 2. On the same structures the error was 0.26 eV (30%) in HSE06-D3(BJ), 0.28 eV (33%) in rev-vdW-DF2, 0.48 eV (56%) in RPBE. Of 5 differences over 0.3 eV between those cases, r²SCAN+rVV10 had the right sign in 3, and was off by 0.45 eV (55%) on average. One reference was measured in supercritical CO₂, and one is our slope through two measured rates. No barrier of a metal precursor, or on a nitride, was checked. As a rough test of energies, one molecule's ligand exchanges in r²SCAN+rVV10 released this share of a whole cycle's measured heat, which includes the film's condensation: 72% for Al₂O₃. RPBE has no dispersion term, so can put a state that dispersion binds, as it does a large adsorbed molecule, far too high. The methods' agreement is therefore also counted without it. A value “on a cluster” is a hybrid's on the slab, corrected to the named method on a cluster that is cut from it, and so isn't independent of that hybrid's."], "members": [{"member": "Cl", "note": "Its own record lists a doubt.", "r²SCAN+rVV10": 1.85, "CCSD(T) on a cluster": 1.68, "HSE06-D3(BJ)": 1.88, "rev-vdW-DF2": 1.77, "RPBE": 1.16, "ωB97M-V": 1.7}, {"member": "NMe₂", "r²SCAN+rVV10": 1.0, "CCSD(T) on a cluster": 0.96, "HSE06-D3(BJ)": 1.02, "rev-vdW-DF2": 0.93, "RPBE": 0.67, "ωB97M-V": 0.92}, {"member": "OEt", "r²SCAN+rVV10": 1.62, "CCSD(T) on a cluster": 1.54, "HSE06-D3(BJ)": 1.59, "rev-vdW-DF2": 1.53, "RPBE": 1.03, "ωB97M-V": 1.51}], "agreement": {"margin": 0.03, "all methods but CCSD(T) on a cluster and RPBE": {"on_each_member's_sign": {"agree": 3, "disagree": 0}, "on_each_pair's_order": {"agree": 3, "disagree": 0}}, "all methods": {"on_each_member's_sign": {"agree": 3, "disagree": 0}, "on_each_pair's_order": {"agree": 3, "disagree": 0}}, "HSE06-D3(BJ) against r²SCAN+rVV10": {"on_each_member's_sign": {"agree": 3, "disagree": 0}, "on_each_pair's_order": {"agree": 3, "disagree": 0}, "mean_difference": 0.00667, "mean_absolute_difference_as_percent_of_the_mean_size": 1.8, "mean_absolute_difference_in_changes_between_members_as_percent_of_their_mean_size": 7.1}, "rev-vdW-DF2 against r²SCAN+rVV10": {"on_each_member's_sign": {"agree": 3, "disagree": 0}, "on_each_pair's_order": {"agree": 3, "disagree": 0}, "mean_difference": -0.08, "mean_absolute_difference_as_percent_of_the_mean_size": 5.4, "mean_absolute_difference_in_changes_between_members_as_percent_of_their_mean_size": 2.4}, "ωB97M-V against r²SCAN+rVV10": {"on_each_member's_sign": {"agree": 3, "disagree": 0}, "on_each_pair's_order": {"agree": 3, "disagree": 0}, "mean_difference": -0.113, "mean_absolute_difference_as_percent_of_the_mean_size": 7.6, "mean_absolute_difference_in_changes_between_members_as_percent_of_their_mean_size": 8.2}, "CCSD(T) on a cluster against r²SCAN+rVV10": {"on_each_member's_sign": {"agree": 3, "disagree": 0}, "on_each_pair's_order": {"agree": 3, "disagree": 0}, "mean_difference": -0.0967, "mean_absolute_difference_as_percent_of_the_mean_size": 6.5, "mean_absolute_difference_in_changes_between_members_as_percent_of_their_mean_size": 15.3}, "RPBE against r²SCAN+rVV10": {"on_each_member's_sign": {"agree": 3, "disagree": 0}, "on_each_pair's_order": {"agree": 3, "disagree": 0}, "mean_difference": -0.537, "mean_absolute_difference_as_percent_of_the_mean_size": 36.0, "mean_absolute_difference_in_changes_between_members_as_percent_of_their_mean_size": 42.4}}}, {"quantity": "the saddle's energy from the gas, in eV", "methods_and_checks": ["Plane-wave PAW DFT on slabs in the DFT code, with no zero-point terms. A learned potential proposed the structures, r²SCAN+rVV10 converged them, and any other method is a single point on those. This sort of step missed our check against measurements. Against 4 measured apparent activation energies, of silanes with silica's OH and of water with Al–CH₃, with zero-point terms added, r²SCAN+rVV10 was off by 0.27 eV on average (31% of their mean size), and too low in 2. On the same structures the error was 0.26 eV (30%) in HSE06-D3(BJ), 0.28 eV (33%) in rev-vdW-DF2, 0.48 eV (56%) in RPBE. Of 5 differences over 0.3 eV between those cases, r²SCAN+rVV10 had the right sign in 3, and was off by 0.45 eV (55%) on average. One reference was measured in supercritical CO₂, and one is our slope through two measured rates. No barrier of a metal precursor, or on a nitride, was checked. As a rough test of energies, one molecule's ligand exchanges in r²SCAN+rVV10 released this share of a whole cycle's measured heat, which includes the film's condensation: 72% for Al₂O₃. RPBE has no dispersion term, so can put a state that dispersion binds, as it does a large adsorbed molecule, far too high. The methods' agreement is therefore also counted without it. A value “on a cluster” is a hybrid's on the slab, corrected to the named method on a cluster that is cut from it, and so isn't independent of that hybrid's."], "members": [{"member": "Cl", "note": "Its own record lists a doubt. Its saddle is very loose, or another motion's.", "r²SCAN+rVV10": -0.67, "CCSD(T) on a cluster": -0.3, "HSE06-D3(BJ)": -0.54, "rev-vdW-DF2": -0.58, "RPBE": 0.11, "ωB97M-V": -0.43}, {"member": "NMe₂", "r²SCAN+rVV10": -0.75, "CCSD(T) on a cluster": -0.43, "HSE06-D3(BJ)": -0.55, "rev-vdW-DF2": -0.7, "RPBE": 0.07, "ωB97M-V": -0.47}, {"member": "OEt", "r²SCAN+rVV10": -0.61, "CCSD(T) on a cluster": -0.22, "HSE06-D3(BJ)": -0.37, "rev-vdW-DF2": -0.52, "RPBE": 0.4, "ωB97M-V": -0.29}], "agreement": {"margin": 0.03, "all methods but CCSD(T) on a cluster and RPBE": {"on_each_member's_sign": {"agree": 3, "disagree": 0}, "on_each_pair's_order": {"agree": 2, "disagree": 0, "too_close_to_tell": 1}}, "all methods": {"on_each_member's_sign": {"agree": 0, "disagree": 3}, "on_each_pair's_order": {"agree": 2, "disagree": 0, "too_close_to_tell": 1}}, "HSE06-D3(BJ) against r²SCAN+rVV10": {"on_each_member's_sign": {"agree": 3, "disagree": 0}, "on_each_pair's_order": {"agree": 2, "disagree": 0, "too_close_to_tell": 1}, "mean_difference": 0.19, "mean_absolute_difference_as_percent_of_the_mean_size": 28.1, "mean_absolute_difference_in_changes_between_members_as_percent_of_their_mean_size": 78.6}, "rev-vdW-DF2 against r²SCAN+rVV10": {"on_each_member's_sign": {"agree": 3, "disagree": 0}, "on_each_pair's_order": {"agree": 3, "disagree": 0}, "mean_difference": 0.0767, "mean_absolute_difference_as_percent_of_the_mean_size": 11.3, "mean_absolute_difference_in_changes_between_members_as_percent_of_their_mean_size": 28.6}, "ωB97M-V against r²SCAN+rVV10": {"on_each_member's_sign": {"agree": 3, "disagree": 0}, "on_each_pair's_order": {"agree": 3, "disagree": 0}, "mean_difference": 0.28, "mean_absolute_difference_as_percent_of_the_mean_size": 41.4, "mean_absolute_difference_in_changes_between_members_as_percent_of_their_mean_size": 57.1}, "CCSD(T) on a cluster against r²SCAN+rVV10": {"on_each_member's_sign": {"agree": 3, "disagree": 0}, "on_each_pair's_order": {"agree": 3, "disagree": 0}, "mean_difference": 0.36, "mean_absolute_difference_as_percent_of_the_mean_size": 53.2, "mean_absolute_difference_in_changes_between_members_as_percent_of_their_mean_size": 50.0}, "RPBE against r²SCAN+rVV10": {"on_each_member's_sign": {"agree": 0, "disagree": 3}, "on_each_pair's_order": {"agree": 3, "disagree": 0}, "mean_difference": 0.87, "mean_absolute_difference_as_percent_of_the_mean_size": 128.6, "mean_absolute_difference_in_changes_between_members_as_percent_of_their_mean_size": 164.3}}}, {"quantity": "the adsorption energy, in eV", "methods_and_checks": ["Plane-wave PAW DFT on slabs in the DFT code, with no zero-point terms. A learned potential proposed the structures, r²SCAN+rVV10 converged them, and any other method is a single point on those. This sort of step missed our check against measurements. Against 4 measured apparent activation energies, of silanes with silica's OH and of water with Al–CH₃, with zero-point terms added, r²SCAN+rVV10 was off by 0.27 eV on average (31% of their mean size), and too low in 2. On the same structures the error was 0.26 eV (30%) in HSE06-D3(BJ), 0.28 eV (33%) in rev-vdW-DF2, 0.48 eV (56%) in RPBE. Of 5 differences over 0.3 eV between those cases, r²SCAN+rVV10 had the right sign in 3, and was off by 0.45 eV (55%) on average. One reference was measured in supercritical CO₂, and one is our slope through two measured rates. No barrier of a metal precursor, or on a nitride, was checked. As a rough test of energies, one molecule's ligand exchanges in r²SCAN+rVV10 released this share of a whole cycle's measured heat, which includes the film's condensation: 72% for Al₂O₃. RPBE has no dispersion term, so can put a state that dispersion binds, as it does a large adsorbed molecule, far too high. The methods' agreement is therefore also counted without it. A value “on a cluster” is a hybrid's on the slab, corrected to the named method on a cluster that is cut from it, and so isn't independent of that hybrid's."], "members": [{"member": "Cl", "note": "Its own record lists a doubt.", "r²SCAN+rVV10": -1.31, "CCSD(T) on a cluster": -1.15, "HSE06-D3(BJ)": -1.25, "rev-vdW-DF2": -1.21, "RPBE": -0.65, "ωB97M-V": -1.16}, {"member": "NMe₂", "r²SCAN+rVV10": -1.18, "CCSD(T) on a cluster": -1.06, "HSE06-D3(BJ)": -1.15, "rev-vdW-DF2": -1.1, "RPBE": -0.6, "ωB97M-V": -1.07}, {"member": "OEt", "r²SCAN+rVV10": -1.38, "CCSD(T) on a cluster": -1.23, "HSE06-D3(BJ)": -1.32, "rev-vdW-DF2": -1.28, "RPBE": -0.64, "ωB97M-V": -1.24}], "agreement": {"margin": 0.03, "all methods but CCSD(T) on a cluster and RPBE": {"on_each_member's_sign": {"agree": 3, "disagree": 0}, "on_each_pair's_order": {"agree": 3, "disagree": 0}}, "all methods": {"on_each_member's_sign": {"agree": 3, "disagree": 0}, "on_each_pair's_order": {"agree": 2, "disagree": 0, "too_close_to_tell": 1}}, "HSE06-D3(BJ) against r²SCAN+rVV10": {"on_each_member's_sign": {"agree": 3, "disagree": 0}, "on_each_pair's_order": {"agree": 3, "disagree": 0}, "mean_difference": 0.05, "mean_absolute_difference_as_percent_of_the_mean_size": 3.9, "mean_absolute_difference_in_changes_between_members_as_percent_of_their_mean_size": 15.0}, "rev-vdW-DF2 against r²SCAN+rVV10": {"on_each_member's_sign": {"agree": 3, "disagree": 0}, "on_each_pair's_order": {"agree": 3, "disagree": 0}, "mean_difference": 0.0933, "mean_absolute_difference_as_percent_of_the_mean_size": 7.2, "mean_absolute_difference_in_changes_between_members_as_percent_of_their_mean_size": 10.0}, "ωB97M-V against r²SCAN+rVV10": {"on_each_member's_sign": {"agree": 3, "disagree": 0}, "on_each_pair's_order": {"agree": 3, "disagree": 0}, "mean_difference": 0.133, "mean_absolute_difference_as_percent_of_the_mean_size": 10.3, "mean_absolute_difference_in_changes_between_members_as_percent_of_their_mean_size": 20.0}, "CCSD(T) on a cluster against r²SCAN+rVV10": {"on_each_member's_sign": {"agree": 3, "disagree": 0}, "on_each_pair's_order": {"agree": 3, "disagree": 0}, "mean_difference": 0.143, "mean_absolute_difference_as_percent_of_the_mean_size": 11.1, "mean_absolute_difference_in_changes_between_members_as_percent_of_their_mean_size": 20.0}, "RPBE against r²SCAN+rVV10": {"on_each_member's_sign": {"agree": 3, "disagree": 0}, "on_each_pair's_order": {"agree": 2, "disagree": 0, "too_close_to_tell": 1}, "mean_difference": 0.66, "mean_absolute_difference_as_percent_of_the_mean_size": 51.2, "mean_absolute_difference_in_changes_between_members_as_percent_of_their_mean_size": 80.0}}}, {"quantity": "the reaction energy, in eV", "methods_and_checks": ["Plane-wave PAW DFT on slabs in the DFT code, with no zero-point terms. A learned potential proposed the structures, r²SCAN+rVV10 converged them, and any other method is a single point on those. This sort of step missed our check against measurements. Against 4 measured apparent activation energies, of silanes with silica's OH and of water with Al–CH₃, with zero-point terms added, r²SCAN+rVV10 was off by 0.27 eV on average (31% of their mean size), and too low in 2. On the same structures the error was 0.26 eV (30%) in HSE06-D3(BJ), 0.28 eV (33%) in rev-vdW-DF2, 0.48 eV (56%) in RPBE. Of 5 differences over 0.3 eV between those cases, r²SCAN+rVV10 had the right sign in 3, and was off by 0.45 eV (55%) on average. One reference was measured in supercritical CO₂, and one is our slope through two measured rates. No barrier of a metal precursor, or on a nitride, was checked. As a rough test of energies, one molecule's ligand exchanges in r²SCAN+rVV10 released this share of a whole cycle's measured heat, which includes the film's condensation: 72% for Al₂O₃. RPBE has no dispersion term, so can put a state that dispersion binds, as it does a large adsorbed molecule, far too high. The methods' agreement is therefore also counted without it. A value “on a cluster” is a hybrid's on the slab, corrected to the named method on a cluster that is cut from it, and so isn't independent of that hybrid's."], "members": [{"member": "Cl", "note": "Its own record lists a doubt.", "r²SCAN+rVV10": 0.31, "HSE06-D3(BJ)": 0.41, "rev-vdW-DF2": 0.32, "RPBE": 0.34, "ωB97M-V": 0.34}, {"member": "NMe₂", "r²SCAN+rVV10": -0.35, "HSE06-D3(BJ)": -0.31, "rev-vdW-DF2": -0.29, "RPBE": -0.73, "ωB97M-V": -0.36}, {"member": "OEt", "r²SCAN+rVV10": 0.1, "HSE06-D3(BJ)": 0.12, "rev-vdW-DF2": 0.12, "RPBE": -0.16, "ωB97M-V": 0.15}], "agreement": {"margin": 0.03, "all methods but RPBE": {"on_each_member's_sign": {"agree": 3, "disagree": 0}, "on_each_pair's_order": {"agree": 3, "disagree": 0}}, "all methods": {"on_each_member's_sign": {"agree": 2, "disagree": 1}, "on_each_pair's_order": {"agree": 3, "disagree": 0}}, "HSE06-D3(BJ) against r²SCAN+rVV10": {"on_each_member's_sign": {"agree": 3, "disagree": 0}, "on_each_pair's_order": {"agree": 3, "disagree": 0}, "mean_difference": 0.0533, "mean_absolute_difference_as_percent_of_the_mean_size": 21.1, "mean_absolute_difference_in_changes_between_members_as_percent_of_their_mean_size": 12.1}, "rev-vdW-DF2 against r²SCAN+rVV10": {"on_each_member's_sign": {"agree": 3, "disagree": 0}, "on_each_pair's_order": {"agree": 3, "disagree": 0}, "mean_difference": 0.03, "mean_absolute_difference_as_percent_of_the_mean_size": 11.8, "mean_absolute_difference_in_changes_between_members_as_percent_of_their_mean_size": 7.6}, "ωB97M-V against r²SCAN+rVV10": {"on_each_member's_sign": {"agree": 3, "disagree": 0}, "on_each_pair's_order": {"agree": 3, "disagree": 0}, "mean_difference": 0.0233, "mean_absolute_difference_as_percent_of_the_mean_size": 11.8, "mean_absolute_difference_in_changes_between_members_as_percent_of_their_mean_size": 9.1}, "RPBE against r²SCAN+rVV10": {"on_each_member's_sign": {"agree": 2, "disagree": 1}, "on_each_pair's_order": {"agree": 3, "disagree": 0}, "mean_difference": -0.203, "mean_absolute_difference_as_percent_of_the_mean_size": 88.2, "mean_absolute_difference_in_changes_between_members_as_percent_of_their_mean_size": 62.1}}}]}